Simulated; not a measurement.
{"formula": "Y4Pd", "space_group": "I-42d", "property": "relaxed structure and formation energy", "method": {"name": "r²SCAN", "program": "dft", "known_error": "On alloys and other crystals with few anions or none in our tests, it missed measured formation enthalpies by 0.05 eV per atom and volumes by 1.5% on average. Its competing phases and elements may have used any of our builds. Put on one zero, their energies agreed within 0.13 meV per atom in nine of ten, but about one magnetic run in fifty ended in another state."}, "notes": ["A learned potential took the relaxation's first steps, and DFT finished it. No distortion of lower symmetry was looked for, except any that an order of spins or orbitals brings, so the crystal may be unstable against one.", "The hull is built from a list of measured and predicted phases of these elements, in the same method. Most of those were relaxed by a learned potential and then loosely by DFT, which in a few left the potential's cell as it was.", "In our tests the cohesive energies of 22 transition metals missed by 0.4 eV per atom on average, and a compound carries its elements' errors in proportion.", "The states at the Fermi level are averaged over about 0.1 eV.", "The formation energy is relative to hcp Y (ferromagnetic in r²SCAN, unlike the real metal; the moments lower that metal by about 40 meV per Y atom) and fcc Pd (ferromagnetic in r²SCAN, unlike the real metal; the moments lower that metal by about 10 meV per Pd atom).", "Our list of phases has no other structure of this formula, so none was compared."], "caution": "Some of these results are doubtful; see the notes after them.", "values": {"formation_energy_eV_per_atom": -0.289, "energy_above_hull_meV_per_atom": 95, "cohesive_energy_eV_per_atom": 4.41, "band_gap_eV": 0.0, "states_at_fermi_level_per_eV_per_atom": 0.91, "unenhanced_sommerfeld_coefficient_mJ_per_K2_per_mol_of_atoms": 2.14, "density_g_per_cm3": 5.04, "volume_Å3_per_atom": 30.48, "magnetic_order": "ferromagnetic", "kind_of_order_is_decided_in_this_method": false, "net_moment_μB_per_formula_unit": 1.96, "dimensions_of_bonding": 3, "is_polar": false, "nearest_neighbours_Å": {"Y–Pd": 2.74}, "neighbours": {"Y": "2 Pd at 2.74 and 3.26 Å and 6 Y at 3.54 to 3.68 Å", "Pd": "8 Y (4 at 2.74 and 4 at 3.26 Å) [distorted triangular dodecahedron]"}, "lowest_mixture_of_other_formulas": [{"formula": "Y3Pd", "space_group": "Pnma", "share_of_atoms": 0.8, "formation_energy_eV_per_atom": -0.481, "structure_is_from": "the Materials Project"}, {"formula": "Y", "share_of_atoms": 0.2}], "energy_above_that_mixture_meV_per_atom": 95}, "structure": {"cell": {"a": 8.78, "c": 7.907}, "sites": [["Y", "16e", 0.0345, 0.2015, 0.3439], ["Pd", "4a", 0, 0, 0]], "relaxed_in": "r²SCAN", "before_relaxation": {"source": "a calculated one from the Alexandria database", "space_group": "I-42d", "cell": {"a": 8.973, "c": 7.41}, "sites": [["Y", "16e", 0.0474, 0.2047, 0.3525], ["Pd", "4a", 0, 0, 0]]}}, "notes_on_the_results": {"notes": ["A rougher run with slight opposed spins ended close enough in energy to parallel spins that those may not be the lowest, so the kind of order isn't decided.", "DFT often gives a metal weak moments that the real one lacks, so this one's may not be real."]}, "run_times": {"relaxation_and_ground_state": ["The learned potential PET-MAD, first guess at the structure, which DFT may not use (10 atoms): 8 s on 4 vCPUs (AMD EPYC).", "r²SCAN single point, 5 runs (10 atoms): from 14 s (192 k-points, light settings) to 74 s (192 k-points, spin-polarised, light settings) on 4 vCPUs, summing to 3.0 min.", "r²SCAN single point, 6 runs (10 atoms, spin-polarised): from 19 s to 1.7 min (both of those: 192 k-points, light settings) on 16 vCPUs, summing to 5.3 min.", "r²SCAN relaxation (10 atoms, 5×5×5 k-mesh, spin-polarised, 7 steps): 26 s on 16 vCPUs (AMD EPYC).", "r²SCAN single point with band energies (10 atoms, 7×7×7 k-mesh, bands at 95 k-points, spin-polarised): 2.2 min on 16 vCPUs (Intel Xeon).", "Together these used 2.3 vCPU-hours."]}}